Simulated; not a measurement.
{"formula": "Nb5Si3", "space_group": "P6_3/mcm", "property": "relaxed structure and formation energy", "method": {"name": "r²SCAN", "program": "dft", "known_error": "On alloys and other crystals with few anions or none in our tests, it missed measured formation enthalpies by 0.05 eV per atom and volumes by 1.5% on average."}, "notes": ["A learned potential took the relaxation's first steps, and DFT finished it. No distortion of lower symmetry was looked for, except any that an order of spins or orbitals brings, so the crystal may be unstable against one.", "The hull is built from a list of measured and predicted phases of these elements, in the same method. Most of those were relaxed by a learned potential and then loosely by DFT, which in a few left the potential's cell as it was.", "In our tests the cohesive energies of 22 transition metals missed by 0.4 eV per atom on average, and a compound carries its elements' errors in proportion.", "The states at the Fermi level are averaged over about 0.1 eV.", "A label such as Nb1 counts that element's sites, in the structure's order.", "The formation energy is relative to bcc Nb and diamond Si.", "A real form can lie above another if it is made at high pressure or temperature. DFT can also misrank two forms, as r²SCAN puts rutile above anatase, and hcp Co above bcc."], "values": {"formation_energy_eV_per_atom": -0.631, "energy_above_hull_meV_per_atom": 107, "cohesive_energy_eV_per_atom": 6.4, "band_gap_eV": 0.0, "states_at_fermi_level_per_eV_per_atom": 0.51, "unenhanced_sommerfeld_coefficient_mJ_per_K2_per_mol_of_atoms": 1.21, "density_g_per_cm3": 7.02, "volume_Å3_per_atom": 16.23, "magnetic_order": "none", "dimensions_of_bonding": 3, "is_polar": false, "nearest_neighbours_Å": {"Nb–Si": 2.6, "Nb–Nb": 2.62}, "neighbours": {"Nb1": "8 Nb (2 at 2.62 and 6 at 3.17 Å) and 6 Si at 2.67 Å", "Nb2": "5 Si (2 at 2.60, 1 at 2.69 and 2 at 2.84 Å) and 10 Nb (4 at 3.17, 4 at 3.24 and 2 at 3.28 Å)", "Si": "9 Nb at 2.60 to 2.84 Å"}, "shortest_distances_of_other_pairs_Å": {"Si–Si": 3.08}, "lowest_mixture_of_other_formulas": [{"formula": "Nb3Si2", "space_group": "P4/mbm", "share_of_atoms": 0.625, "formation_energy_eV_per_atom": -0.704, "structure_is_from": "the Materials Project"}, {"formula": "Nb2Si", "space_group": "I4/mcm", "share_of_atoms": 0.375, "formation_energy_eV_per_atom": -0.631, "structure_is_by_analogy": true}], "energy_above_that_mixture_meV_per_atom": 46}, "measured": ["Measured on Nb5Si3 (I4/mcm): band gap 0 eV (metallic, no gap).", "Measured: density 7.05 g/cm³ (hexagonal, stabilized by carbon, nitrogen and boron).", "Measured on Nb5Si3 (I4/mcm): formation enthalpy -485.3 kJ/mol (298 K).", "Measured on Nb5Si3 (I4/mcm): formation enthalpy -516 kJ/mol (give or take 0.025, at 298 K).", "Measured on Nb5Si3 (I4/mcm): formation enthalpy -486 kJ/mol (298 K).", "Measured on Nb5Si3 (I4/mcm): volume 15.91 Å³/atom (diffraction).", "Measured on Nb5Si3 (I4/mcm): volume 16.03 Å³/atom (diffraction)."], "structure": {"cell": {"a": 7.556, "c": 5.25}, "sites": [["Nb", "4d", "1/3", "2/3", 0], ["Nb", "6g", 0.2507, 0, 0.25], ["Si", "6g", 0.6071, 0, 0.25]], "relaxed_in": "r²SCAN", "before_relaxation": {"source": "a calculated one from the Materials Project", "space_group": "P6_3/mcm", "cell": {"a": 7.583, "c": 5.306}, "sites": [["Nb", "4d", "1/3", "2/3", 0], ["Nb", "6g", 0.2508, 0, 0.25], ["Si", "6g", 0.6074, 0, 0.25]]}}, "notes_on_the_results": {"notes": ["The crystal lies 107 meV per atom above another structure of this formula, a measured one (COD 1528784) in space group I4/mcm. That structure has a formation energy of −0.738 eV per atom and 16.1 Å³ per atom, and is listed with 16 atoms in its primitive cell. On its own mesh of k-points, that structure's gap is zero in r²SCAN.", "The relaxed crystal is itself among the listed phases, one from the Materials Project, and the Materials Project or the COD lists a sample in its space group.", "No lower state came from starting with parallel or opposed spins."]}, "run_times": {"relaxation_and_ground_state": ["The learned potential PET-MAD, first guess at the structure, which DFT may not use (16 atoms): 9 s on 4 vCPUs (Intel Xeon).", "r²SCAN single point, 11 runs (16 atoms): from 5 s (200 k-points, light settings) to 2.6 min (175 k-points, spin-polarised, light settings) on 4 vCPUs, summing to 9.0 min.", "r²SCAN single point, 2 runs (32 atoms, spin-polarised, light settings): 8 s (100 k-points) and 13 s (126 k-points) on one H100 GPU.", "r²SCAN relaxation (16 atoms, 175 k-points, 5 steps): 35 s on 4 vCPUs (Intel Xeon 6975P-C).", "r²SCAN single point with band energies (16 atoms, 216 k-points, bands at 104 k-points): 7 s on 16 vCPUs (AMD EPYC).", "Together these used 41 vCPU-minutes and 20 s of an H100."]}}